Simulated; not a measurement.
{"formula": "RbNaMgP2O7", "space_group": "Cmc2_1", "property": "infrared spectrum", "method": {"name": "r²SCAN, from the harmonic vibrations at Γ and the Born charges", "program": "dft", "known_error": "In our tests of r²SCAN on 200 measured infrared and Raman lines of 41 crystals, half of the frequencies were within 1.6% and nine in ten within 7%, soft ones worst, but no intensity was compared with a measurement."}, "notes": ["By symmetry, the optical modes are 14A2, seen in Raman spectra alone; and 21A1 + 13B1 + 21B2, seen in both Raman and infrared spectra.", "Only a few kinds of bond are examined in naming a mode's motion, so it may also stretch others.", "The lines are at their harmonic, transverse frequencies, and a negative one is imaginary. Stability away from Γ wasn't calculated. Intensities are areas, averaged over directions and for a mole of the formula as it's written. A relative one has the largest as 100, and is null where symmetry forbids the line. Brackets give the direction of the field that is absorbed. Only the main shares of the kinetic energy are given.", "The remaining notes are on the crystal's structure and ground state.", "A real form can lie above another if it is made at high pressure or temperature. DFT can also misrank two forms, as r²SCAN puts rutile above anatase, and hcp Co above bcc.", "The gap in r²SCAN is typically 20 to 30% too narrow, by our tests."], "caution": "Some of these results are doubtful; see the notes after them.", "structure": {"cell": {"a": 5.263, "b": 14.444, "c": 9.746}, "sites": [["Rb", "4a", 0, 0.1011, 0], ["Na", "4a", 0, 0.3611, 0.1942], ["Mg", "4a", 0, 0.1874, 0.4302], ["P", "4a", 0, 0.285, 0.7369], ["P", "4a", 0, 0.4445, 0.9092], ["O", "4a", 0, 0.2725, 0.5835], ["O", "4a", 0, 0.3963, 0.7566], ["O", "4a", 0, 0.4538, 0.38], ["O", "8b", 0.2369, 0.409, 0.9828], ["O", "8b", 0.2404, 0.2489, 0.8049]], "relaxed_in": "r²SCAN", "starting_structure": "a calculated one from the Materials Cloud three-dimensional crystals database, as copied in the data set Massive Atomic Diversity"}, "values": {"infrared_active_lines": 55, "strongest_line_cm-1": null, "as_calculated_for_the_unstable_structure": {"strongest_line_cm-1": 1110, "its_intensity_km_per_mol": 982, "total_intensity_km_per_mol": 5828, "highest_polar_longitudinal_frequency_cm-1": 1246, "lines": [{"frequency_cm-1": -68, "symmetry": "B1 (∥ a)", "relative_intensity": 0, "raman_active": true, "kinetic_energy": "O 93%"}, {"frequency_cm-1": -37, "symmetry": "A2", "relative_intensity": null, "raman_active": true, "kinetic_energy": "O 80%", "motion": "bends P₂O₇ groups"}, {"frequency_cm-1": 48, "symmetry": "A2", "relative_intensity": null, "raman_active": true, "kinetic_energy": "Rb 58%, O 29%"}, {"frequency_cm-1": 60, "symmetry": "B2 (∥ b)", "relative_intensity": 0, "raman_active": true, "kinetic_energy": "Rb 96%"}, {"frequency_cm-1": 60, "symmetry": "A2", "relative_intensity": null, "raman_active": true, "kinetic_energy": "O 71%, Rb 23%", "motion": "turns P₂O₇ groups"}, {"frequency_cm-1": 65, "symmetry": "A1 (∥ c)", "relative_intensity": 0, "raman_active": true, "kinetic_energy": "Rb 92%"}, {"frequency_cm-1": 68, "symmetry": "B1 (∥ a)", "relative_intensity": 1, "raman_active": true, "kinetic_energy": "O 67%, Rb 27%"}, {"frequency_cm-1": 68, "symmetry": "A1 (∥ c)", "relative_intensity": 2, "raman_active": true, "kinetic_energy": "Rb 74%"}, {"frequency_cm-1": 77, "symmetry": "B1 (∥ a)", "relative_intensity": 2, "raman_active": true, "kinetic_energy": "O 46%, Rb 43%"}, {"frequency_cm-1": 79, "symmetry": "B2 (∥ b)", "relative_intensity": 4, "raman_active": true, "kinetic_energy": "Rb 72%, O 16%"}, {"frequency_cm-1": 86, "symmetry": "A1 (∥ c)", "relative_intensity": 0, "raman_active": true, "kinetic_energy": "O 59%, P 19%", "motion": "turns P₂O₇ groups"}, {"frequency_cm-1": 107, "symmetry": "A2", "relative_intensity": null, "raman_active": true, "kinetic_energy": "O 62%, P 19%, Rb 16%"}, {"frequency_cm-1": 118, "symmetry": "A1 (∥ c)", "relative_intensity": 0, "raman_active": true, "kinetic_energy": "O 54%, P 31%", "motion": "shifts P₂O₇ groups"}, {"frequency_cm-1": 135, "symmetry": "B2 (∥ b)", "relative_intensity": 2, "raman_active": true, "kinetic_energy": "O 53%, Na 26%, P 18%", "motion": "turns P₂O₇ groups"}, {"frequency_cm-1": 153, "symmetry": "B2 (∥ b)", "relative_intensity": 0, "raman_active": true, "kinetic_energy": "O 57%, P 33%", "motion": "shifts P₂O₇ groups"}, {"frequency_cm-1": 154, "symmetry": "A2", "relative_intensity": null, "raman_active": true, "kinetic_energy": "Na 47%, O 41%"}, {"frequency_cm-1": 155, "symmetry": "B1 (∥ a)", "relative_intensity": 0, "raman_active": true, "kinetic_energy": "O 69%", "motion": "turns P₂O₇ groups"}, {"frequency_cm-1": 163, "symmetry": "A2", "relative_intensity": null, "raman_active": true, "kinetic_energy": "O 55%, Na 31%", "motion": "turns P₂O₇ groups"}, {"frequency_cm-1": 163, "symmetry": "B1 (∥ a)", "relative_intensity": 4, "raman_active": true, "kinetic_energy": "Na 60%, O 30%"}, {"frequency_cm-1": 201, "symmetry": "B1 (∥ a)", "relative_intensity": 1, "raman_active": true, "kinetic_energy": "O 86%", "motion": "bends P₂O₇ groups"}, {"frequency_cm-1": 202, "symmetry": "B2 (∥ b)", "relative_intensity": 0, "raman_active": true, "kinetic_energy": "Na 80%, O 17%"}, {"frequency_cm-1": 203, "symmetry": "A1 (∥ c)", "relative_intensity": 0, "raman_active": true, "kinetic_energy": "Na 81%"}, {"frequency_cm-1": 216, "symmetry": "A1 (∥ c)", "relative_intensity": 4, "raman_active": true, "kinetic_energy": "Na 72%, O 16%"}, {"frequency_cm-1": 216, "symmetry": "A2", "relative_intensity": null, "raman_active": true, "kinetic_energy": "O 90%", "motion": "bends P₂O₇ groups"}, {"frequency_cm-1": 220, "symmetry": "B2 (∥ b)", "relative_intensity": 5, "raman_active": true, "kinetic_energy": "Na 58%, O 26%"}, {"frequency_cm-1": 270, "symmetry": "A1 (∥ c)", "relative_intensity": 0, "raman_active": true, "kinetic_energy": "O 63%, Mg 22%", "motion": "bends P₂O₇ groups"}, {"frequency_cm-1": 270, "symmetry": "B2 (∥ b)", "relative_intensity": 0, "raman_active": true, "kinetic_energy": "O 71%, Na 16%", "motion": "bends P₂O₇ groups"}, {"frequency_cm-1": 288, "symmetry": "A1 (∥ c)", "relative_intensity": 11, "raman_active": true, "kinetic_energy": "O 67%, Mg 23%", "motion": "bends P₂O₇ groups"}, {"frequency_cm-1": 299, "symmetry": "B2 (∥ b)", "relative_intensity": 0, "raman_active": true, "kinetic_energy": "O 45%, Mg 40%"}, {"frequency_cm-1": 315, "symmetry": "A1 (∥ c)", "relative_intensity": 0, "raman_active": true, "kinetic_energy": "O 50%, Mg 33%", "motion": "bends P₂O₇ groups"}, {"frequency_cm-1": 320, "symmetry": "A2", "relative_intensity": null, "raman_active": true, "kinetic_energy": "O 80%", "motion": "bends P₂O₇ groups"}, {"frequency_cm-1": 321, "symmetry": "B1 (∥ a)", "relative_intensity": 6, "raman_active": true, "kinetic_energy": "O 84%", "motion": "bends P₂O₇ groups"}, {"frequency_cm-1": 337, "symmetry": "B2 (∥ b)", "relative_intensity": 7, "raman_active": true, "kinetic_energy": "Mg 44%, O 39%, P 16%"}, {"frequency_cm-1": 340, "symmetry": "A2", "relative_intensity": null, "raman_active": true, "kinetic_energy": "Mg 52%, O 47%"}, {"frequency_cm-1": 350, "symmetry": "B1 (∥ a)", "relative_intensity": 42, "raman_active": true, "kinetic_energy": "Mg 58%, O 41%"}, {"frequency_cm-1": 355, "symmetry": "B2 (∥ b)", "relative_intensity": 0, "raman_active": true, "kinetic_energy": "O 53%, Mg 32%", "motion": "bends P₂O₇ groups"}, {"frequency_cm-1": 365, "symmetry": "A1 (∥ c)", "relative_intensity": 1, "raman_active": true, "kinetic_energy": "O 50%, Mg 38%"}, {"frequency_cm-1": 415, "symmetry": "B2 (∥ b)", "relative_intensity": 2, "raman_active": true, "kinetic_energy": "O 68%, Mg 28%", "motion": "bends P₂O₇ groups"}, {"frequency_cm-1": 426, "symmetry": "A1 (∥ c)", "relative_intensity": 15, "raman_active": true, "kinetic_energy": "O 68%, Mg 30%", "motion": "bends P₂O₇ groups"}, {"frequency_cm-1": 470, "symmetry": "A2", "relative_intensity": null, "raman_active": true, "kinetic_energy": "O 89%", "motion": "bends P₂O₇ groups"}, {"frequency_cm-1": 470, "symmetry": "B1 (∥ a)", "relative_intensity": 2, "raman_active": true, "kinetic_energy": "O 91%", "motion": "bends P₂O₇ groups"}, {"frequency_cm-1": 504, "symmetry": "B2 (∥ b)", "relative_intensity": 10, "raman_active": true, "kinetic_energy": "O 83%, P 16%", "motion": "bends P₂O₇ groups"}, {"frequency_cm-1": 505, "symmetry": "A1 (∥ c)", "relative_intensity": 0, "raman_active": true, "kinetic_energy": "O 84%", "motion": "bends P₂O₇ groups"}, {"frequency_cm-1": 512, "symmetry": "B1 (∥ a)", "relative_intensity": 0, "raman_active": true, "kinetic_energy": "O 72%, P 27%", "motion": "bends P₂O₇ groups"}, {"frequency_cm-1": 512, "symmetry": "A2", "relative_intensity": null, "raman_active": true, "kinetic_energy": "O 72%, P 28%", "motion": "bends P₂O₇ groups"}, {"frequency_cm-1": 522, "symmetry": "A1 (∥ c)", "relative_intensity": 0, "raman_active": true, "kinetic_energy": "O 67%, P 22%", "motion": "bends P₂O₇ groups"}, {"frequency_cm-1": 528, "symmetry": "B2 (∥ b)", "relative_intensity": 0, "raman_active": true, "kinetic_energy": "O 69%, P 19%", "motion": "bends P₂O₇ groups"}, {"frequency_cm-1": 567, "symmetry": "B1 (∥ a)", "relative_intensity": 5, "raman_active": true, "kinetic_energy": "O 71%, P 24%", "motion": "bends P₂O₇ groups"}, {"frequency_cm-1": 567, "symmetry": "A2", "relative_intensity": null, "raman_active": true, "kinetic_energy": "O 71%, P 23%", "motion": "bends P₂O₇ groups"}, {"frequency_cm-1": 578, "symmetry": "A1 (∥ c)", "relative_intensity": 21, "raman_active": true, "kinetic_energy": "O 56%, P 35%", "motion": "bends P₂O₇ groups"}, {"frequency_cm-1": 598, "symmetry": "B2 (∥ b)", "relative_intensity": 37, "raman_active": true, "kinetic_energy": "O 60%, P 30%", "motion": "bends P₂O₇ groups"}, {"frequency_cm-1": 628, "symmetry": "B2 (∥ b)", "relative_intensity": 0, "raman_active": true, "kinetic_energy": "O 75%, P 23%", "motion": "bends P₂O₇ groups"}, {"frequency_cm-1": 630, "symmetry": "A1 (∥ c)", "relative_intensity": 0, "raman_active": true, "kinetic_energy": "O 71%, P 25%", "motion": "bends P₂O₇ groups"}, {"frequency_cm-1": 749, "symmetry": "A1 (∥ c)", "relative_intensity": 14, "raman_active": true, "kinetic_energy": "O 54%, P 46%", "motion": "stretches P–O symmetrically"}, {"frequency_cm-1": 766, "symmetry": "B2 (∥ b)", "relative_intensity": 0, "raman_active": true, "kinetic_energy": "O 56%, P 44%", "motion": "stretches P–O symmetrically"}, {"frequency_cm-1": 897, "symmetry": "A1 (∥ c)", "relative_intensity": 29, "raman_active": true, "kinetic_energy": "O 79%, P 21%", "motion": "stretches P–O antisymmetrically"}, {"frequency_cm-1": 906, "symmetry": "B2 (∥ b)", "relative_intensity": 63, "raman_active": true, "kinetic_energy": "O 77%, P 22%", "motion": "stretches P–O antisymmetrically"}, {"frequency_cm-1": 1006, "symmetry": "B2 (∥ b)", "relative_intensity": 0, "raman_active": true, "kinetic_energy": "O 96%", "motion": "stretches P–O symmetrically"}, {"frequency_cm-1": 1008, "symmetry": "A1 (∥ c)", "relative_intensity": 1, "raman_active": true, "kinetic_energy": "O 96%", "motion": "stretches P–O symmetrically"}, {"frequency_cm-1": 1060, "symmetry": "A1 (∥ c)", "relative_intensity": 10, "raman_active": true, "kinetic_energy": "O 82%, P 18%", "motion": "stretches P–O symmetrically"}, {"frequency_cm-1": 1061, "symmetry": "B2 (∥ b)", "relative_intensity": 9, "raman_active": true, "kinetic_energy": "O 82%, P 17%", "motion": "stretches P–O symmetrically"}, {"frequency_cm-1": 1073, "symmetry": "A2", "relative_intensity": null, "raman_active": true, "kinetic_energy": "O 57%, P 43%", "motion": "stretches P–O antisymmetrically"}, {"frequency_cm-1": 1075, "symmetry": "B1 (∥ a)", "relative_intensity": 43, "raman_active": true, "kinetic_energy": "O 57%, P 43%", "motion": "stretches P–O antisymmetrically"}, {"frequency_cm-1": 1110, "symmetry": "B1 (∥ a)", "relative_intensity": 100, "raman_active": true, "kinetic_energy": "O 56%, P 44%", "motion": "stretches P–O antisymmetrically"}, {"frequency_cm-1": 1112, "symmetry": "A2", "relative_intensity": null, "raman_active": true, "kinetic_energy": "O 56%, P 44%", "motion": "stretches P–O antisymmetrically"}, {"frequency_cm-1": 1173, "symmetry": "A1 (∥ c)", "relative_intensity": 69, "raman_active": true, "kinetic_energy": "O 61%, P 39%", "motion": "stretches P–O antisymmetrically"}, {"frequency_cm-1": 1199, "symmetry": "A1 (∥ c)", "relative_intensity": 11, "raman_active": true, "kinetic_energy": "O 56%, P 44%", "motion": "stretches P–O antisymmetrically"}, {"frequency_cm-1": 1210, "symmetry": "B2 (∥ b)", "relative_intensity": 47, "raman_active": true, "kinetic_energy": "O 57%, P 43%", "motion": "stretches P–O antisymmetrically"}, {"frequency_cm-1": 1232, "symmetry": "B2 (∥ b)", "relative_intensity": 4, "raman_active": true, "kinetic_energy": "O 59%, P 41%", "motion": "stretches P–O antisymmetrically"}]}}, "ground_state": {"method": "r²SCAN", "program": "dft", "energy_above_hull_meV_per_atom": 6, "magnetic_order": "none"}, "notes_on_the_results": {"notes": ["No line or strength counts as a value, since the structure is unstable.", "The Born charges, as means over directions and each element's atoms, are 1.22 for Rb, 1.08 for Na, 2.06 for Mg, 3.07 for P and −1.50 for O. A line's dipole needn't follow from the mean Born charges, since their principal values run from −2.72 to −0.90 for O.", "An imaginary frequency means that in r²SCAN the crystal would distort along that vibration. Moving the atoms along the vibration at 68i cm⁻¹ would lower the space group to Cc.", "The remaining notes are on the crystal's structure and ground state.", "The crystal lies 6 meV per atom above another structure of this formula, a measured one (COD 4127085) in space group Pna2_1."]}, "run_times": {"this_property": ["r²SCAN DFPT Γ-point phonons, permittivity and Born charges with their ground state (24 atoms, 45 k-points, further k-points of its own for the field's response): 1.8 min on 16 vCPUs (Intel Xeon)."]}}